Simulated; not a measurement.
{"formula": "Sc2Co3Zn", "space_group": "R-3m", "property": "relaxed structure and formation energy", "method": {"name": "r²SCAN", "program": "dft", "known_error": "On magnetic metals in our tests, it missed measured formation enthalpies by 0.08 eV per atom and volumes by 2% on average. Its competing phases and elements may have used any of our builds. Put on one zero, their energies agreed within 0.13 meV per atom in nine of ten, but about one magnetic run in fifty ended in another state."}, "notes": ["A learned potential took the relaxation's first steps, and DFT finished it. No distortion of lower symmetry was looked for, except any that an order of spins or orbitals brings, so the crystal may be unstable against one.", "The hull is built from a list of measured and predicted phases of these elements, in the same method. Most of those were relaxed by a learned potential and then loosely by DFT, which in a few left the potential's cell as it was.", "In our tests the cohesive energies of 22 transition metals missed by 0.4 eV per atom on average, and a compound carries its elements' errors in proportion.", "The states at the Fermi level are averaged over about 0.1 eV.", "The formation energy is relative to hcp Sc (ferromagnetic in r²SCAN, unlike the real metal; the moments lower that metal by about 40 meV per Sc atom), ferromagnetic fcc Co (lower in r²SCAN than its usual form) and hcp Zn.", "Our list of phases has no other structure of this formula, so none was compared.", "r²SCAN puts the magnetic metals Cr, Fe and Co too low in energy beside many of their compounds, so one that has been made can seem unstable, most of all where that element is among its competing phases. In our tests, the formation energies of CoSb, Co₂P, Zr₂Co, HfCo₂, FeGe, FeSi and Cr₃Si lay about 0.1 to 0.2 eV per atom above measured ones, but those of Pt's alloys with Cr or Fe (CrPt₃, FePt, FePt₃ and Fe₃Pt) lay about as far below.", "r²SCAN can give a metal moments that are too large, or that the real one lacks, and can choose the wrong order."], "values": {"formation_energy_eV_per_atom": -0.299, "energy_above_hull_meV_per_atom": 9, "cohesive_energy_eV_per_atom": 4.25, "band_gap_eV": 0.0, "states_at_fermi_level_per_eV_per_atom": 0.61, "unenhanced_sommerfeld_coefficient_mJ_per_K2_per_mol_of_atoms": 1.43, "density_g_per_cm3": 6.34, "volume_Å3_per_atom": 14.49, "magnetic_order": "ferromagnetic", "kind_of_order_is_decided_in_this_method": true, "net_moment_μB_per_formula_unit": 3.81, "dimensions_of_bonding": 3, "is_polar": false, "nearest_neighbours_Å": {"Co–Co": 2.45, "Co–Zn": 2.53, "Sc–Co": 2.86}, "neighbours": {"Sc": "9 Co (6 at 2.86 and 3 at 3.06 Å), 3 Zn at 2.89 Å and 4 Sc (1 at 2.96 and 3 at 3.08 Å)", "Co": "4 Co at 2.45 Å, 2 Zn at 2.53 Å and 6 Sc (4 at 2.86 and 2 at 3.06 Å) [icosahedron]", "Zn": "6 Co at 2.53 Å and 6 Sc at 2.89 Å [icosahedron]"}, "lowest_mixture_of_other_formulas": [{"formula": "ScCo2", "space_group": "Fd-3m", "share_of_atoms": 0.75, "formation_energy_eV_per_atom": -0.275, "structure_is_from": "the Materials Project"}, {"formula": "ScZn2", "space_group": "P6/mmm", "share_of_atoms": 0.25, "formation_energy_eV_per_atom": -0.407, "structure_is_by_analogy": true}], "energy_above_that_mixture_meV_per_atom": 9}, "structure": {"cell": {"a": 4.892, "c": 12.585}, "sites": [["Sc", "6c", 0, 0, 0.3825], ["Co", "9d", 0.5, 0, 0.5], ["Zn", "3a", 0, 0, 0]], "relaxed_in": "r²SCAN", "before_relaxation": {"source": "a calculated one from the Alexandria database", "space_group": "R-3m", "cell": {"a": 4.952, "c": 12.155}, "sites": [["Sc", "6c", 0, 0, 0.3792], ["Co", "9d", 0.5, 0, 0.5], ["Zn", "3a", 0, 0, 0]]}}, "run_times": {"relaxation_and_ground_state": ["The learned potential PET-OMat, first guess at the structure, which DFT may not use (6 atoms): 8 s on 4 vCPUs (AMD EPYC).", "r²SCAN single point, 9 runs: from 10 s (6 atoms, 7×7×7 k-mesh, light settings) to 34 s (6 atoms, 1,024 k-points, spin-polarised) on 4 vCPUs (Intel Xeon), summing to 2.5 min.", "r²SCAN single point, 7 runs (spin-polarised): from 10 s (12 atoms, 512 k-points) to 29 s (24 atoms, 256 k-points) on 16 vCPUs (Intel Xeon), summing to 1.8 min.", "r²SCAN relaxation, 4 runs (spin-polarised): from 17 s (12 atoms, 256 k-points, 5 steps) to 53 s (24 atoms, 256 k-points, 4 steps) on 16 vCPUs (Intel Xeon), summing to 2.1 min.", "r²SCAN single point with band energies (6 atoms, 1,024 k-points, bands at 278 k-points, spin-polarised): 14 s on 16 vCPUs (Intel Xeon).", "Together these used 78 vCPU-minutes."]}}